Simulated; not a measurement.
{"material": "amorphous SiO₂/largely crystalline HfO₂ with an oxide layer of 75% Ge and 25% Pm", "family": "dipole layers between amorphous silica and largely crystalline hafnia", "design": {"dopant": "Ge", "codopant": "Pm", "share": 25}, "added_cations_1e14_per_cm2": {"Ge": 5.44, "Pm": 1.81}, "method": "Learned potentials made this structure. NEP89 quenched the two films, and PET-MAD relaxed them, and then, with every mass set to 25 u, melted the middle of the stack at 5000 K, held it at 3200 K for 4.5 ps, cooled it to 1400 K in 9 ps and then to 100 K, and relaxed it. r²SCAN in our DFT code at 500 eV (PAW, Γ point, dipole correction) then relaxed it for up to 12 steps, towards 0.12 eV/Å. Atoms tagged 0 stayed where the potentials put them, and those tagged 2 moved as one body. The undoped stacks' and crystalline oxides' values were calculated beforehand in our DFT code, with the same PAW files. A threshold shift is the vacuum step of a blank, which is the same stack with a layer of HfO₂, less this stack's. The learned potential is poor for open 4f shells, so it melted La in place of Pm, and only the DFT relaxation tells the two apart. There Pm is trivalent, with its 4f electrons held in the core, so their levels are left out of the gap.", "check_against_measurements": "This method missed its check: for six elements, differences between mean shifts were 0.32 V off, where 0.25 was allowed and predicting no change gives 0.44. That supports a large change's direction, and not its size. The other quantities are unchecked. No measured shift was compared for Ge. No measured shift was compared for Pm.", "limits": "There is no silicon channel, gate metal or fixed charge, and the layer was put at the interface by hand. The potentials have no explicit long-range electrostatics. PET-MAD's energies favour large dipoles more than r²SCAN's do, so it probably exaggerates differences between layers. The slab's free faces can set its gap. The melt's height is fixed by an assumed volume for each oxide, which the added thickness mostly repeats.", "note": "This is one small glass. Its step scatters from glass to glass by 0.6 to 1.2 V, depending on the layer, so only the mean of many is a prediction. A state's shares are as our DFT code divides it among the atoms, and another division would give other shares.", "caution": "Some of these results are doubtful; see the notes after them.", "zero_of_the_shifts": "The blank only adds HfO₂ to HfO₂, which should shift nothing, yet its vacuum step lies 0.26 ± 0.05 V from that of the stack with no layer, for an unknown cause. So the zero of these shifts is unsure by about that much, and those from the blank were mostly more negative than the measured ones. This layer's mean shift is negative from the blank and positive from the stack with no layer, so the calculation doesn't show which way it moves a threshold.", "threshold_shift_of_all_cells_V": {"mean": -0.128, "standard_error": 0.075, "cells": 126, "mean_from_the_stack_with_no_layer": 0.147}, "r2SCAN": {"vacuum_step_hafnia_less_silica_eV": -0.097, "slab_gap_eV": 3.323, "highest_filled_state_shares": {"O": 0.96, "Si": 0.0, "Hf": 0.04, "Ge": 0.0, "Pm": 0.0}, "lowest_empty_state_shares": {"O": 0.64, "Si": 0.1, "Hf": 0.04, "Ge": 0.21, "Pm": 0.01}, "threshold_shift_V": -1.474, "largest_force_left_eV_per_angstrom": 0.071, "dopants": {"Ge": {"effective_coordination_number": 4.1, "oxygen_bond_angstrom": 1.77, "share_of_its_oxygens_on_Si": 0.58, "share_of_its_oxygens_on_Hf": 0.33}, "Pm": {"effective_coordination_number": 5.97, "oxygen_bond_angstrom": 2.383, "share_of_its_oxygens_on_Si": 0.18, "share_of_its_oxygens_on_Hf": 0.73}}, "Si_O_Si_bridges": 36, "oxygens_on_one_Si": 24, "O_O_bonds": 0}, "structure_from_the_learned_potentials": {"cell_angstrom": [10.5, 10.5, 29.0], "elements": "O Si Si O O Si Si O O Si O O O O O O Si Si O O O O O Si O O O O O Si O O Si Si Si O O O O O Si O Si O O Si O Si O O O O O O Si Si Si O Si O Si O O O O O Si Si Si O O O O O O O Hf O O Hf Hf O Hf O Hf O O Hf O O O Hf O O Hf O Hf O O Hf O O O O Hf O O O Hf Hf O O O Hf O Hf O Hf O O O Hf O Hf O Hf O O O Hf O O Hf O O Hf O Hf O O O Hf O O O O Ge Ge O O O Pm Ge O O O O O Pm O Ge Ge O O O Ge O", "tags": "01110110100100100000110011110000010110001101001101000110001101001101100012212112121121211212222111121122221221122221211121122112121112212211212211111111111111111111111", "positions_angstrom": [[3.617, 1.126, 7.262], [9.309, 1.754, 15.439], [7.811, 1.503, 11.631], [7.908, 1.136, 10.05], [2.63, 7.328, 5.436], [3.972, 5.4, 13.429], [2.98, 1.381, 11.372], [6.095, 4.151, 5.673], [8.003, 5.664, 12.935], [1.507, 3.139, 6.059], [9.418, 0.23, 5.89], [2.029, 8.384, 9.86], [2.141, 4.634, 5.82], [0.182, 6.115, 5.882], [6.088, 3.25, 10.098], [10.441, 2.784, 5.726], [6.279, 2.517, 5.863], [1.749, 6.162, 6.212], [7.219, 9.412, 6.741], [8.988, 1.961, 7.813], [2.839, 10.29, 11.612], [9.24, 2.182, 12.041], [2.459, 2.173, 5.162], [8.832, 9.543, 6.842], [5.158, 4.389, 12.759], [4.414, 8.337, 10.951], [9.048, 7.27, 10.986], [2.045, 7.905, 12.334], [9.32, 8.074, 6.446], [2.61, 7.685, 8.531], [4.846, 8.746, 6.203], [6.202, 2.205, 7.462], [6.778, 5.261, 6.663], [8.912, 6.975, 12.569], [9.443, 6.507, 6.818], [0.047, 1.042, 9.908], [6.821, 2.644, 12.3], [1.699, 2.822, 7.654], [9.465, 6.393, 8.449], [7.808, 2.2, 5.411], [2.013, 8.045, 16.313], [6.01, 6.311, 10.555], [3.26, 8.761, 5.979], [8.581, 8.252, 13.477], [5.09, 1.649, 5.146], [9.194, 1.832, 6.188], [3.002, 1.659, 9.791], [2.865, 8.746, 11.208], [9.324, 9.931, 8.341], [8.67, 4.781, 10.363], [3.969, 6.852, 8.845], [2.619, 8.9, 7.457], [6.53, 4.688, 8.163], [0.443, 1.474, 15.42], [5.343, 2.74, 13.069], [3.077, 2.262, 8.29], [6.088, 8.315, 7.109], [6.265, 6.781, 6.618], [9.609, 6.046, 10.005], [1.623, 2.018, 12.024], [3.602, 1.123, 5.632], [4.243, 1.935, 12.205], [8.343, 5.433, 6.319], [1.749, 6.509, 7.819], [7.5, 0.116, 12.402], [8.794, 3.033, 14.588], [5.746, 3.326, 8.54], [9.179, 0.903, 9.029], [5.152, 7.443, 9.803], [5.972, 8.356, 8.742], [3.092, 10.142, 5.129], [4.138, 3.494, 8.39], [6.032, 6.331, 16.066], [0.34, 7.868, 21.848], [0.389, 9.619, 23.802], [9.718, 9.268, 19.686], [1.755, 9.618, 22.327], [10.342, 10.229, 12.55], [8.832, 2.017, 16.918], [7.004, 2.611, 22.346], [8.036, 6.346, 17.722], [5.592, 0.866, 21.857], [2.83, 2.555, 18.645], [6.023, 1.91, 17.762], [9.595, 4.362, 23.438], [1.263, 4.09, 18.008], [8.447, 9.615, 23.868], [2.078, 4.742, 16.245], [1.49, 6.644, 15.823], [8.115, 4.361, 22.059], [9.729, 6.225, 19.055], [7.003, 6.112, 22.346], [3.19, 9.616, 23.862], [8.449, 6.115, 23.868], [1.754, 2.617, 22.325], [0.792, 0.787, 18.187], [3.189, 9.662, 18.734], [7.307, 4.517, 17.831], [1.837, 6.082, 20.132], [7.007, 9.613, 22.341], [1.816, 9.467, 20.216], [6.566, 9.495, 20.276], [5.633, 2.611, 23.818], [5.588, 4.361, 21.859], [1.753, 6.118, 22.327], [2.87, 7.868, 22.043], [6.058, 6.432, 19.416], [8.118, 7.863, 22.054], [9.594, 7.864, 23.437], [0.336, 4.426, 19.71], [7.314, 8.149, 17.926], [5.589, 7.857, 21.859], [8.448, 2.611, 23.871], [9.596, 0.864, 23.436], [5.634, 6.11, 23.818], [5.899, 0.84, 19.666], [0.338, 4.366, 21.846], [7.833, 2.705, 18.497], [10.391, 6.32, 13.093], [3.576, 5.751, 17.518], [0.391, 2.617, 23.803], [3.989, 5.856, 19.378], [6.735, 2.583, 20.249], [4.337, 4.365, 23.44], [5.633, 9.614, 23.809], [0.525, 7.875, 19.678], [4.126, 3.864, 19.254], [2.872, 0.865, 22.041], [8.124, 0.753, 19.152], [4.337, 7.864, 23.44], [3.817, 0.969, 19.499], [3.64, 4.764, 14.847], [9.972, 0.722, 19.76], [2.868, 4.37, 22.044], [0.39, 6.115, 23.804], [9.476, 4.876, 14.54], [0.343, 0.871, 21.846], [4.338, 0.864, 23.438], [1.737, 8.265, 17.952], [8.993, 5.967, 16.048], [8.12, 0.864, 22.051], [6.891, 4.708, 11.2], [3.191, 2.616, 23.854], [3.191, 6.118, 23.859], [0.672, 5.847, 10.507], [2.965, 0.346, 16.942], [5.99, 8.261, 19.114], [5.131, 7.554, 15.216], [4.574, 6.876, 13.64], [3.623, 8.266, 16.028], [9.517, 2.946, 19.618], [5.311, 4.108, 16.559], [0.138, 1.217, 11.646], [1.101, 9.299, 15.722], [4.144, 7.999, 19.357], [5.254, 9.812, 18.176], [5.444, 2.366, 14.6], [8.63, 0.34, 14.889], [5.33, 0.335, 16.025], [1.565, 2.777, 20.217], [1.361, 6.326, 12.048], [8.8, 9.971, 13.391], [0.734, 4.244, 14.899], [5.943, 9.032, 14.906], [2.689, 5.272, 12.417], [1.24, 0.374, 16.51], [3.22, 3.039, 16.732]]}, "structure_after_r2SCAN": {"cell_angstrom": [10.5, 10.5, 29.0], "elements": "O Si Si O O Si Si O O Si O O O O O O Si Si O O O O O Si O O O O O Si O O Si Si Si O O O O O Si O Si O O Si O Si O O O O O O Si Si Si O Si O Si O O O O O Si Si Si O O O O O O O Hf O O Hf Hf O Hf O Hf O O Hf O O O Hf O O Hf O Hf O O Hf O O O O Hf O O O Hf Hf O O O Hf O Hf O Hf O O O Hf O Hf O Hf O O O Hf O O Hf O O Hf O Hf O O O Hf O O O O Ge Ge O O O Pm Ge O O O O O Pm O Ge Ge O O O Ge O", "tags": "01110110100100100000110011110000010110001101001101000110001101001101100012212112121121211212222111121122221221122221211121122112121112212211212211111111111111111111111", "positions_angstrom": [[3.617, 1.126, 7.262], [9.24, 1.452, 15.445], [7.828, 1.416, 11.642], [7.921, 1.121, 10.045], [2.63, 7.328, 5.436], [3.922, 5.178, 13.453], [2.971, 1.296, 11.352], [6.095, 4.151, 5.673], [7.99, 5.49, 12.899], [1.507, 3.139, 6.059], [9.418, 0.23, 5.89], [2.013, 8.348, 9.86], [2.141, 4.634, 5.82], [0.182, 6.115, 5.882], [6.075, 3.205, 10.09], [10.441, 2.784, 5.726], [6.279, 2.517, 5.863], [1.749, 6.162, 6.212], [7.219, 9.412, 6.741], [8.988, 1.961, 7.813], [2.795, 10.208, 11.606], [9.253, 2.098, 12.068], [2.459, 2.173, 5.162], [8.832, 9.543, 6.842], [5.142, 4.231, 12.759], [4.405, 8.286, 10.963], [9.05, 7.145, 10.999], [2.039, 7.766, 12.314], [9.32, 8.074, 6.446], [2.61, 7.685, 8.531], [4.846, 8.746, 6.203], [6.202, 2.205, 7.462], [6.778, 5.261, 6.663], [8.925, 6.8, 12.575], [9.443, 6.507, 6.818], [0.054, 1.03, 9.907], [6.817, 2.532, 12.297], [1.699, 2.822, 7.654], [9.465, 6.393, 8.449], [7.808, 2.2, 5.411], [1.835, 7.608, 16.232], [6.019, 6.272, 10.536], [3.26, 8.761, 5.979], [8.565, 8.082, 13.452], [5.09, 1.649, 5.146], [9.194, 1.832, 6.188], [3.001, 1.615, 9.773], [2.844, 8.659, 11.223], [9.324, 9.931, 8.341], [8.636, 4.695, 10.308], [3.969, 6.852, 8.845], [2.619, 8.9, 7.457], [6.53, 4.688, 8.163], [0.371, 1.129, 15.367], [5.341, 2.584, 13.071], [3.077, 2.262, 8.29], [6.088, 8.315, 7.109], [6.265, 6.781, 6.618], [9.603, 5.951, 9.988], [1.626, 1.933, 12.019], [3.602, 1.123, 5.632], [4.265, 1.793, 12.163], [8.343, 5.433, 6.319], [1.749, 6.509, 7.819], [7.525, -0.006, 12.343], [8.693, 2.728, 14.615], [5.746, 3.326, 8.54], [9.188, 0.9, 9.033], [5.162, 7.422, 9.807], [5.972, 8.356, 8.742], [3.092, 10.142, 5.129], [4.138, 3.494, 8.39], [5.911, 5.992, 16.099], [0.181, 7.345, 21.744], [0.23, 9.096, 23.699], [9.536, 8.778, 19.676], [1.596, 9.094, 22.224], [10.325, 10.108, 12.504], [8.839, 1.666, 16.944], [6.845, 2.087, 22.242], [7.855, 5.901, 17.62], [5.433, 0.342, 21.754], [2.718, 2.106, 18.534], [5.859, 1.512, 17.62], [9.436, 3.838, 23.334], [1.11, 3.591, 17.873], [8.288, 9.092, 23.764], [1.961, 4.289, 16.142], [1.38, 6.204, 15.684], [7.956, 3.837, 21.956], [9.572, 5.718, 18.959], [6.844, 5.588, 22.242], [3.031, 9.092, 23.758], [8.29, 5.592, 23.764], [1.595, 2.093, 22.221], [0.585, 0.23, 18.119], [3.01, 9.174, 18.621], [7.146, 4.056, 17.697], [1.686, 5.582, 20.022], [6.848, 9.089, 22.238], [1.684, 8.928, 20.115], [6.374, 9.0, 20.176], [5.474, 2.088, 23.714], [5.429, 3.837, 21.756], [1.594, 5.594, 22.224], [2.711, 7.345, 21.94], [5.903, 5.97, 19.233], [7.959, 7.339, 21.95], [9.435, 7.34, 23.334], [0.182, 3.916, 19.6], [7.26, 7.729, 17.893], [5.43, 7.333, 21.755], [8.289, 2.087, 23.767], [9.437, 0.341, 23.333], [5.475, 5.586, 23.715], [5.745, 0.341, 19.566], [0.179, 3.843, 21.742], [7.656, 2.276, 18.424], [10.387, 6.128, 13.073], [3.419, 5.307, 17.436], [0.232, 2.094, 23.7], [3.814, 5.416, 19.3], [6.561, 2.083, 20.151], [4.178, 3.842, 23.336], [5.474, 9.09, 23.705], [0.33, 7.382, 19.594], [4.026, 3.425, 19.094], [2.713, 0.342, 21.938], [7.912, 0.273, 19.003], [4.178, 7.341, 23.336], [3.66, 0.49, 19.364], [3.578, 4.417, 14.803], [9.741, 0.227, 19.667], [2.709, 3.846, 21.94], [0.231, 5.592, 23.7], [9.419, 4.542, 14.45], [0.184, 0.347, 21.742], [4.179, 0.34, 23.334], [1.512, 7.8, 17.852], [8.91, 5.56, 15.979], [7.962, 0.34, 21.947], [6.869, 4.649, 11.2], [3.032, 2.093, 23.751], [3.032, 5.595, 23.755], [0.665, 5.731, 10.482], [2.775, -0.036, 16.861], [5.845, 7.811, 18.958], [5.027, 7.288, 15.318], [4.493, 6.65, 13.717], [3.452, 7.884, 16.08], [9.339, 2.462, 19.572], [5.13, 3.762, 16.575], [0.142, 1.124, 11.657], [0.95, 8.872, 15.614], [4.0, 7.544, 19.243], [5.098, 9.365, 18.027], [5.397, 2.148, 14.591], [8.567, 0.053, 14.878], [4.992, 0.12, 16.008], [1.447, 2.305, 20.093], [1.354, 6.181, 12.039], [8.789, 9.795, 13.347], [0.668, 3.856, 14.72], [5.78, 8.801, 15.042], [2.674, 5.118, 12.39], [1.048, -0.068, 16.437], [3.13, 2.598, 16.606]]}, "notes_on_the_results": {"known_limit": "Where our DFT code holds a lanthanide's 4f shell in the core, it uses pslibrary's PAW files with an added f projector. That projector was set by agreement with VASP, so a repeat in VASP isn't wholly independent. "}, "run_times": ["melt and quench of 2 cells with the learned potential PET-MAD, 64 runs (167 atoms): 2,065 to 4,726 s each on 4 vCPUs (AMD EPYC, Intel Xeon).", "r²SCAN relaxation in our DFT code, 127 runs (167 atoms): 105 to 1,175 s each on 16 vCPUs (AMD EPYC, Intel Xeon).", "HSE06 single point in our DFT code, 4 runs (167 atoms): 451 to 855 s each on 16 vCPUs (AMD EPYC)."]}